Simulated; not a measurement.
{"formula": "CaAl2SiO4(OH)4", "space_group": "I4_1/a", "property": "effective masses", "method": {"name": "r²SCAN without spin–orbit coupling or phonons, as the bare bands' conductivity masses, averaged over each edge's carriers at 300 K", "program": "The DFT code and BoltzTraP2 26.3.1", "known_error": "We have no test on bands as narrow as its holes', whose masses depend strongly on the functional, and whose real carriers often hop as small polarons, while in our tests the electrons' masses of 12 semiconductors were 8% off HSE06's."}, "notes": ["A carrier's mass is the harmonic mean over directions.", "The distance to the next band is the least at one k-point, among the states within 0.1 eV of the edge.", "Coordinates of k are in the reciprocal axes of the conventional cell.", "The remaining notes are on the crystal's structure and ground state.", "The gap in r²SCAN is typically 20 to 30% too narrow, by our tests."], "structure": {"origin_choice": 2, "cell": {"a": 4.941, "c": 23.204}, "sites": [["Ca", "4a", 0, 0.25, 0.125], ["Al", "8e", 0, 0.25, 0.2846], ["H", "16f", 0.1175, 0.0635, 0.4665], ["Si", "4b", 0, 0.25, 0.625], ["O", "16f", 0.1312, 0.4951, 0.6634], ["O", "16f", 0.1704, 0.061, 0.22]], "relaxed_in": "r²SCAN", "starting_structure": "a measured one from the Crystallography Open Database"}, "values": {"electron_mass_mₑ": 0.5, "electron_masses_by_direction_mₑ": {"in the ab plane": 0.48, "along c": 0.54}, "electron_density_of_states_mass_mₑ": 0.49, "effective_density_of_conduction_states_at_300_K_per_cm3": 8.6e+18, "conduction_bottom_at": "Γ", "distance_to_the_next_conduction_band_eV": 0.94, "hole_mass_mₑ": 8.0, "hole_masses_by_direction_mₑ": {"in the ab plane": 6.2, "along c": 18}, "hole_density_of_states_mass_mₑ": 11, "effective_density_of_valence_states_at_300_K_per_cm3": 9.7e+20, "valence_top_at": "zone-boundary point k = (0, 0, 1)", "distance_to_the_next_valence_band_eV": 0.0}, "ground_state": {"method": "r²SCAN", "program": "dft", "energy_above_hull_meV_per_atom": 4, "magnetic_order": "none"}, "notes_on_the_results": {"notes": ["Two bands meet at the valence top."]}, "run_times": {"this_property": ["r²SCAN single point with band energies, 5 runs (32 atoms, 49 k-points): from 13 s (bands at 40 k-points) to 33 s (bands at 320 k-points) on 16 vCPUs (AMD EPYC), summing to 2.1 min.", "BoltzTraP2, band interpolation and Boltzmann transport (32 atoms, 8 bands, 499 irreducible k-points): 7 s on 4 vCPUs (AMD EPYC).", "Together these used 34 vCPU-minutes."]}}